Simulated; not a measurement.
{"formula": "Mo3Sb7", "space_group": "Im-3m", "property": "relaxed structure and ground state", "method": {"name": "optB86b-vdW", "program": "VASP 6.6.1", "in_general": "The crystal is relaxed with density functional theory in VASP, a plane-wave PAW code, using optB86b-vdW, a nonlocal van der Waals functional, with spin. DFT starts from a learned potential's guess (PET-MAD or PET-OMat) where that lies near the starting structure, and from the starting structure too where the guess goes far. A few collinear magnetic orders are tried wherever a moment survives, and the relaxation keeps the starting symmetry unless such an order lowers it. All this is at 0 K, for perfectly ordered crystals, without zero-point energy, spin–orbit coupling or a Hubbard U. VASP gives the energies, forces and stresses, and our own optimiser moves the atoms and the cell, with the stress corrected for the finite cutoff."}, "structure": {"cell": {"a": 9.616}, "sites": [["Mo", "12e", 0.3425, 0, 0], ["Sb", "12d", 0.25, 0, 0.5], ["Sb", "16f", 0.1612, 0.1612, 0.1612]], "relaxed_in": "optB86b-vdW", "starting_structure": "a calculated one from the Alexandria database", "before_relaxation": {"space_group": "Im-3m", "cell": {"a": 9.648}, "sites": [["Mo", "12e", 0.3409, 0, 0], ["Sb", "12d", 0.25, 0, 0.5], ["Sb", "16f", 0.1603, 0.1603, 0.1603]]}}, "values": {"volume_Å3_per_atom": 22.23, "density_g_per_cm3": 8.52, "formation_energy_eV_per_atom": -0.002, "band_gap_eV": 0.0, "magnetic_order": "none"}, "notes_on_the_results": {"notes": ["Relaxed Mo₃Sb₇: space group Im-3m, 20 atoms in the primitive cell, 22.23 Å³ per atom, 8.52 g/cm³", "Neighbours: Mo has 8 Sb (4 at 2.80 and 4 at 2.84 Å) and 1 Mo at 3.03 Å. Sb1 has 4 Mo at 2.84 Å and 4 Sb at 3.40 Å. Sb2 has 3 Mo at 2.80 Å and 4 Sb (1 at 2.96 and 3 at 3.10 Å).", "Formation energy: −0.002 eV per atom, from bcc Mo (space group Im-3m) and rhombohedral Sb (space group R-3m).", "Magnetism: no moments. No lower state came from starting with parallel or opposed spins.", "Band gap (optB86b-vdW): none, so it is a metal. The density of states at the Fermi level, averaged over about 0.1 eV, is 0.96 per eV per atom."]}, "run_times": {"this_calculation": ["The learned potential PET-MAD, first guess at the structure, which DFT may not use (20 atoms): 14 s on 4 vCPUs (AMD EPYC).", "VASP, optB86b-vdW single point, 9 runs: from 1.7 min (20 atoms, 3×3×3 k-mesh, spin-polarised, light settings) to 34 min (40 atoms, 32 k-points, spin-polarised, light settings) on 32 vCPUs, summing to 1.7 h.", "The learned potential PET-OMat, finite-difference Hessian to precondition DFT's relaxation (20 atoms): 7 s on 4 vCPUs (Intel Xeon).", "VASP, optB86b-vdW relaxation (20 atoms, 4×4×4 k-mesh, 4 steps): 9.6 min on 32 vCPUs (AMD EPYC).", "VASP, optB86b-vdW single point with band energies (20 atoms, 5×5×5 k-mesh, bands at 32 k-points): 8.8 min on 32 vCPUs (AMD EPYC).", "Together these used 65 vCPU-hours."]}}